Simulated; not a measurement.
{"material": "amorphous Si₃₈Al₃₃Hf₂₉ oxide", "nominal_atomic_percent": {"Al": 11.64, "Hf": 10.23, "O": 64.73, "Si": 13.4}, "how_its_cells_were_made": "The learned potential PET-MAD-S 1.6 cooled 6 melts of about 101 atoms (starting temperature 3800 to 4500 K) at 84 to 98 K/ps, with its pressure corrected to DFT's, to 45% of their starting temperature, and then to 300 K in a few ps. VASP, in r²SCAN+rVV10 without spin, then relaxed each glass's atoms and volume at 0 K. Springs kept the hot anions from pairing. So fast a quench leaves more disorder than a real glass has, and the composition may really crystallise or unmix.", "cell": "Number 3 of 6. One cell's values scatter about the glass's.", "atoms_in_the_cell": {"Al": 12, "Hf": 11, "O": 66, "Si": 13}, "structure": {"method": "A learned potential's quench, last relaxed in r²SCAN+rVV10 by our DFT code.", "cubic_cell_side_angstrom": 10.973, "positions_angstrom": {"Al": [[10.46, 9.73, 3.18], [3.88, 6.32, 6.02], [8.09, 0.71, 0.3], [3.33, 5.35, 3.41], [5.0, 10.09, 1.72], [10.65, 4.7, 5.24], [5.19, 0.35, 9.38], [8.33, 0.35, 3.81], [4.09, 4.14, 0.72], [10.95, 7.17, 0.44], [0.7, 7.11, 3.04], [9.64, 4.25, 0.21]], "Hf": [[2.97, 8.7, 4.22], [6.88, 5.94, 10.12], [8.06, 8.13, 2.12], [2.03, 0.93, 7.61], [0.46, 0.92, 0.72], [0.29, 3.96, 2.34], [3.37, 8.41, 8.19], [5.74, 10.41, 6.05], [6.46, 8.89, 10.26], [3.42, 7.41, 0.74], [7.52, 2.93, 2.39]], "O": [[8.14, 0.93, 2.1], [4.92, 6.13, 4.51], [5.11, 0.61, 2.52], [8.47, 4.87, 10.11], [0.17, 1.34, 8.1], [1.5, 7.31, 1.33], [10.83, 3.16, 4.34], [10.0, 10.0, 8.49], [10.88, 5.65, 3.74], [2.45, 6.85, 3.63], [0.75, 1.79, 2.63], [1.58, 9.47, 7.93], [3.3, 4.37, 10.15], [2.83, 7.78, 6.15], [8.31, 2.34, 4.18], [9.11, 4.34, 5.94], [5.04, 9.52, 8.61], [7.49, 2.38, 0.33], [10.86, 5.43, 0.64], [10.06, 7.71, 1.95], [7.1, 7.45, 8.67], [9.58, 0.86, 10.29], [10.55, 10.45, 1.6], [7.12, 4.54, 4.29], [4.61, 10.39, 10.96], [4.95, 7.28, 7.15], [2.82, 8.92, 10.27], [3.1, 4.76, 5.18], [2.51, 10.59, 3.77], [7.03, 10.85, 10.11], [10.16, 0.38, 4.21], [8.69, 9.55, 3.4], [0.7, 8.68, 3.86], [3.63, 2.02, 4.1], [7.88, 7.57, 0.12], [7.06, 3.03, 8.87], [6.98, 9.04, 6.66], [6.97, 0.24, 4.89], [10.81, 2.9, 0.51], [2.6, 2.75, 7.17], [1.37, 1.27, 5.32], [3.21, 6.79, 9.37], [2.08, 4.35, 2.68], [0.08, 8.05, 9.91], [0.84, 4.69, 6.5], [1.04, 10.62, 10.06], [4.77, 9.24, 4.8], [5.89, 4.28, 0.19], [3.5, 0.25, 6.2], [3.62, 2.66, 1.43], [7.13, 6.9, 3.27], [3.9, 8.75, 2.15], [3.29, 5.2, 7.47], [5.45, 5.29, 8.84], [2.4, 0.37, 0.9], [5.31, 7.35, 10.84], [5.62, 3.16, 2.82], [8.54, 1.18, 7.76], [5.91, 0.87, 7.73], [5.13, 1.94, 10.15], [3.27, 0.43, 9.14], [8.98, 4.14, 1.9], [4.02, 5.65, 1.7], [6.61, 9.4, 1.39], [6.95, 2.83, 6.34], [7.09, 6.51, 5.99]], "Si": [[2.87, 0.78, 4.77], [6.57, 7.56, 7.13], [2.85, 10.54, 10.56], [7.12, 1.96, 7.67], [2.34, 4.2, 6.53], [0.41, 9.4, 9.12], [0.25, 1.61, 4.15], [3.87, 5.33, 9.02], [9.78, 0.64, 8.65], [7.94, 3.51, 5.28], [4.44, 2.05, 2.65], [6.33, 2.93, 10.3], [6.56, 6.06, 4.51]]}}, "density": {"method": "The volume that VASP's r²SCAN+rVV10 gave after the learned potential's quench.", "known_error": "It was 4% from the measured density (root mean square) in 45 oxide glasses and dense films.", "g_per_cm3": 4.66}, "thermal_conductivity": {"method": "Calculated by the harmonic theory of Allen and Feldman, in r²SCAN+rVV10 without spin, by our plane-wave PAW DFT code. That relaxed the cell's atoms again at its volume, to 0.003 eV/Å, and found its force constants by perturbation theory, at 500 eV and Γ. They were interpolated to 4×4×4 wavevectors, with the long-ranged forces of the Born charges. A mode's diffusivity sums its couplings to the others by the heat flux, and we gave that sum's delta function a Gaussian's standard deviation of 1.4 meV, which is four spacings of the lower half of the modes. The modes have Bose–Einstein statistics, and the structure is frozen at every temperature. Anharmonicity, the long free paths of sound waves, any electrons' heat and a film's interfaces are left out.", "known_error": "It usually reads low, and it failed its check on films. For about 55 bulk oxide glasses at room temperature, it gave a median 0.8 of the measured value, and 0.65 to 1.1 for eight in ten. About a quarter of those were measured as diffusivities, which we multiplied by our own heat capacities. For 19 oxide and nitride films the median was 0.8 too, but that range was 0.5 to 1.6, and it predicted the changes between one laboratory's films no better than assuming none. In–Zn and In–Ga–Zn oxides read 0.45 to 0.75, and no oxide of Hf or Zr could be checked. Other temperatures are nearly unchecked, and the cold values can be much lower still, as Si₃N₄'s was at 100 K.", "at_300_k_w_per_m_k": 0.721, "along_x_y_and_z_at_300_k_w_per_m_k": [0.714, 0.767, 0.683], "by_temperature_w_per_m_k": {"100 K": 0.331, "150 K": 0.473, "200 K": 0.581, "250 K": 0.661, "300 K": 0.721, "400 K": 0.803, "500 K": 0.852, "600 K": 0.883}}, "dielectric_response": {"method": "Perturbation theory in r²SCAN+rVV10 by our DFT code, on a shifted 2×2×2 mesh, with the ions' part from the harmonic modes at Γ. One soft mode can dominate that part in a cell.", "known_error": "These weren't themselves checked against measurements. In 356 oxide cells both constants were a median 2% above those of a method in VASP, whose static constant erred by about 25% against measured oxides. That one was 1.6 to 1.8 times too high for five of nine films with much La or Zr, and only 0.4 to 0.6 of the four highest measured constants, those of Nb₂O₅, SrTa₂O₆, LaLuO₃ and a bismuth borate.", "electronic_dielectric_constant": 2.92, "static_dielectric_constant": 8.71, "mean_born_charges_e": {"Al": 2.89, "Hf": 4.37, "O": -1.91, "Si": 3.33}}, "run_times": ["r²SCAN+rVV10 relaxation, perturbation theory with a field and Allen–Feldman sums in our DFT code (102 atoms): 581 s on 16 vCPUs (AMD EPYC)."]}